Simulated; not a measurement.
{"formula": "SrIn2SnBi2", "space_group": "Pmc2_1", "property": "electric field gradients and quadrupole couplings", "method": {"name": "r²SCAN+rVV10", "program": "dft", "known_error": "In our tests on 74 crystals, 83 quadrupole couplings of various elements lay typically 10% from the measured ones, and within 25% four times in five, though small ones can be far off."}, "notes": ["The gradients are for atoms at rest. Vzz is the tensor's principal value of largest size. A coupling is the size of eQVzz/h, for the isotope's tabulated quadrupole moment Q (Stone, IAEA, INDC(NDS)-0833, 2021, and for Bi arXiv:2503.19488). A site's number counts its element's sites in the structure's order. The gradients are calculated with harder PAW data than usual, which can change the gradients at elements other than Bi by about a tenth.", "Spin–orbit coupling is left out, which can move the gradients at and beside In, Sn and Bi. In our tests it moved some heavy elements' by next to nothing, and Bi's in Bi₂Se₃ by over half."], "caution": "Some of these results are doubtful; see the notes after them.", "structure": {"cell": {"a": 4.743, "b": 10.766, "c": 7.616}, "sites": [["Sr", "2a", 0, 0.1083, 0], ["In", "2a", 0, 0.3175, 0.3474], ["In", "2b", 0.5, 0.416, 0.0801], ["Sn", "2b", 0.5, 0.1968, 0.6851], ["Bi", "2a", 0, 0.3824, 0.7396], ["Bi", "2b", 0.5, 0.0969, 0.3164]], "relaxed_in": "r²SCAN+rVV10", "starting_structure": "a calculated one from the Alexandria database"}, "values": {"sites": {"Sr": {"Vzz_1e21_V_per_m2": 2.79, "asymmetry": 0.13, "isotope": "87Sr", "quadrupole_coupling_size_MHz": 20.6, "highest_NQR_line_MHz": 3.43}, "In1": {"Vzz_1e21_V_per_m2": -9.62, "asymmetry": 0.15, "isotope": "115In", "quadrupole_coupling_size_MHz": 180, "highest_NQR_line_MHz": 29.9}, "In2": {"Vzz_1e21_V_per_m2": 3.16, "asymmetry": 0.15, "isotope": "115In", "quadrupole_coupling_size_MHz": 59.0, "highest_NQR_line_MHz": 9.81}, "Sn": {"Vzz_1e21_V_per_m2": 7.33, "asymmetry": 0.05}, "Bi1": {"Vzz_1e21_V_per_m2": -35.9, "asymmetry": 0.05, "Vzz_axis": "at 43° to its shortest bond (to In)", "isotope": "209Bi", "quadrupole_coupling_size_MHz": 367, "highest_NQR_line_MHz": 61.1}, "Bi2": {"Vzz_1e21_V_per_m2": 61.7, "asymmetry": 0.37, "Vzz_axis": "towards a neighbouring Sn", "isotope": "209Bi", "quadrupole_coupling_size_MHz": 630, "highest_NQR_line_MHz": 104}}}, "ground_state": {"method": "r²SCAN+rVV10", "program": "dft", "energy_above_hull_meV_per_atom": 144, "magnetic_order": "none"}, "notes_on_the_results": {"notes": ["By Löwdin's projections, Bi1's p orbital along the axis of Vzz holds 1.16 electrons, and the two across it 1.01 each on average; Bi2's p orbital along the axis of Vzz holds 0.97 electrons, and the two across it 1.24 each on average. These counts move charge from anions to cations, so they compare only between sites with like neighbours, and to about 0.03 electron. In our tests such counts followed large changes of a gradient, but not always those of about 10%.", "At Sr, In1, In2 and Sn, a coarser mesh of k-points may change the gradient by up to a quarter, or by 0.04 × 10²¹ V/m² where it is small.", "The remaining notes are on the crystal's structure and ground state.", "The crystal's relaxation moved far from the starting structure."]}, "run_times": {"this_property": ["r²SCAN+rVV10 single point with electric field gradients, 2 runs (12 atoms, 800 eV cutoff): 36 s (240 k-points) and 79 s (490 k-points) on 16 vCPUs (AMD EPYC).", "r²SCAN+rVV10 single point (12 atoms, 240 k-points): 25 s on 16 vCPUs (AMD EPYC).", "Together these used 37 vCPU-minutes."]}}